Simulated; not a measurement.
{"formula": "C13H20O2", "space_group": "Cc", "property": "spin–orbit splittings at the band edges", "method": {"name": "r²SCAN with spin–orbit coupling", "program": "dft", "known_error": "In our tests on 11 semiconductors with no atom heavier than tellurium, r²SCAN's split-off energies were typically 5% under the measured ones (in Carrier and Wei, arXiv:cond-mat/0403409), while its gaps are usually too narrow, and its spin splittings have had only one test against measurement (Sakano et al., arXiv:1205.3005)."}, "notes": ["The bands, and so the gap, were made self-consistent with spin–orbit coupling, with no atom moved.", "The remaining notes are on the crystal's structure and ground state.", "In a crystal of molecules, the gap in r²SCAN+rVV10 was typically 35 to 45% narrower than by G₀W₀ in our tests."], "values": {"r²SCAN_gap_without_the_coupling_eV": 4.76, "r²SCAN_gap_with_the_coupling_eV": 4.76, "valence_top_at": "Γ", "conduction_bottom_at": "Γ", "valence_spin_splitting_meV": 0, "valence_spin_splitting_coefficient_α_eV_Å": "under 0.05", "conduction_spin_splitting_meV": 0, "conduction_spin_splitting_coefficient_α_eV_Å": "under 0.05"}, "structure": {"cell": {"a": 7.607, "b": 15.07, "c": 10.067, "beta": 95.94}, "sites": [["C", "4a", 0, 0.0128, 0], ["C", "4a", 0.0161, 0.1925, 0.8211], ["C", "4a", 0.0331, 0.1528, 0.1276], ["C", "4a", 0.0758, 0.3888, 0.347], ["C", "4a", 0.082, 0.0577, 0.103], ["C", "4a", 0.089, 0.4677, 0.9815], ["C", "4a", 0.1736, 0.4441, 0.4572], ["C", "4a", 0.2087, 0.3815, 0.5785], ["C", "4a", 0.2255, 0.0191, 0.1976], ["C", "4a", 0.3235, 0.222, 0.5613], ["C", "4a", 0.3612, 0.3196, 0.5418], ["C", "4a", 0.3588, 0.4471, 0.4048], ["C", "4a", 0.3716, 0.3461, 0.3942], ["H", "4a", 0.0344, 0.0563, 0.485], ["H", "4a", 0.0391, 0.4278, 0.2566], ["H", "4a", 0.0764, 0.4273, 0.8907], ["H", "4a", 0.0896, 0.3441, 0.5947], ["H", "4a", 0.145, 0.1738, 0.8702], ["H", "4a", 0.1687, 0.4303, 0.0591], ["H", "4a", 0.1913, 0.2522, 0.179], ["H", "4a", 0.1911, 0.0205, 0.3006], ["H", "4a", 0.2033, 0.2021, 0.4997], ["H", "4a", 0.2487, 0.4188, 0.67], ["H", "4a", 0.2529, 0.0495, 0.672], ["H", "4a", 0.3048, 0.2091, 0.6657], ["H", "4a", 0.3465, 0.0582, 0.1963], ["H", "4a", 0.3527, 0.4787, 0.3064], ["H", "4a", 0.4329, 0.1811, 0.535], ["H", "4a", 0.4579, 0.1435, 0.8784], ["H", "4a", 0.4568, 0.0236, 0.5127], ["H", "4a", 0.5088, 0.2351, 0.319], ["H", "4a", 0.5051, 0.3415, 0.7329], ["H", "4a", 0.5023, 0.3316, 0.2182], ["O", "4a", 0.1809, 0.2074, 0.1085], ["O", "4a", 0.2032, 0.3223, 0.3193]], "relaxed_in": "r²SCAN+rVV10", "starting_structure": "a measured one from the Crystallography Open Database"}, "ground_state": {"method": "r²SCAN+rVV10", "program": "dft", "energy_above_hull_meV_per_atom": 128, "magnetic_order": "none"}, "notes_on_the_results": {"notes": ["Without the coupling, neither edge is a threefold level that lies clear of the other bands, so no split-off energy is given.", "Spins at the valence edge: the band's two branches lie within 1 meV of each other. Near Γ they have no splitting that is linear in k, or one with a coefficient under 0.05 eV Å.", "Spins at the conduction edge: the band's two branches lie within 1 meV of each other. Near Γ they have no splitting that is linear in k, or one with a coefficient under 0.05 eV Å."]}, "run_times": {"this_property": ["r²SCAN single point, 2 runs (70 atoms): 13 s (80 k-points) and 14 s (18 k-points) on 16 vCPUs.", "r²SCAN single point with band energies, 2 runs (70 atoms, 18 k-points): 15 s (bands at 5 k-points) and 33 s (bands at 45 k-points) on 16 vCPUs (Intel Xeon).", "r²SCAN+SOC single point with band energies (70 atoms, 18 k-points, with a search for the band edges over many further k-points): 3.5 min on 16 vCPUs (Intel Xeon).", "Together these used 76 vCPU-minutes."]}}